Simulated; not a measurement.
{"series": "Responses to fields and strains: ZrO2 with 4 X on cation sites and 2 anion vacancies, in a cell of 32 formula units, with the dopants in quasi-random arrangement 2, stress-free", "what_changes": "the element X", "about": "These values are gathered from the members' own records, and the series may have further members that aren't given here. A pair of members is compared in the methods that have both. The methods disagree on it if two put it in opposite orders, each by more than any stated margin, and it's otherwise too close to tell if one is within that margin. Signs are counted likewise. A percentage is null where the mean size is within the margin. Agreement between methods doesn't show that they're right.", "quantities": [{"quantity": "the polar phase's mean static permittivity", "methods_and_checks": ["DFT, for one domain at 0 K, from structures that the learned potential PET-MAD proposed. Each functional has its own relaxations. Against measurements, the static permittivity of stress-free cells in r²SCAN+rVV10 had errors of −31 to +145% (8 values) in HfO2 and its alloys and −11 to +27% (6 values) in ZrO2 and its alloys."], "members": [{"member": "Al", "note": "In r²SCAN and HSE06 the polar cell lies 27 to 28% of the way from the pure phase to the tetragonal phase, so its piezoelectric constants can be far from an undistorted one's.", "r²SCAN+rVV10": 26.6, "r²SCAN": 27.6, "PBEsol": 27.5, "LDA": 26.7, "HSE06": 26.6}, {"member": "Y", "note": "In every method the polar cell lies 27 to 31% of the way from the pure phase to the tetragonal phase, so its piezoelectric constants can be far from an undistorted one's. Of two searches for the stress-free polar phase, before any neutral vacancy was added, the less distorted cell was kept, which lay 27% of the way to another phase or variant. The other, at 28%, was 9 meV per formula unit lower in r²SCAN+rVV10.", "r²SCAN+rVV10": 27.8, "r²SCAN": 28.6, "PBEsol": 29.4, "LDA": 29.4, "HSE06": 27.5}, {"member": "La", "note": "In every method the polar cell lies 26 to 27% of the way from the pure phase to the antipolar phase, so its piezoelectric constants can be far from an undistorted one's.", "r²SCAN+rVV10": 30.2, "r²SCAN": 31.0, "PBEsol": 33.3, "HSE06": 30.2}], "agreement": {"margin": 0.3, "all methods": {"on_each_member's_sign": {"agree": 3, "disagree": 0}, "on_each_pair's_order": {"agree": 3, "disagree": 0}}, "r²SCAN against r²SCAN+rVV10": {"on_each_member's_sign": {"agree": 3, "disagree": 0}, "on_each_pair's_order": {"agree": 3, "disagree": 0}, "mean_difference": 0.867, "mean_absolute_difference_as_percent_of_the_mean_size": 3.1, "mean_absolute_difference_in_changes_between_members_as_percent_of_their_mean_size": 5.6}, "PBEsol against r²SCAN+rVV10": {"on_each_member's_sign": {"agree": 3, "disagree": 0}, "on_each_pair's_order": {"agree": 3, "disagree": 0}, "mean_difference": 1.87, "mean_absolute_difference_as_percent_of_the_mean_size": 6.6, "mean_absolute_difference_in_changes_between_members_as_percent_of_their_mean_size": 61.1}, "HSE06 against r²SCAN+rVV10": {"on_each_member's_sign": {"agree": 3, "disagree": 0}, "on_each_pair's_order": {"agree": 3, "disagree": 0}, "mean_difference": -0.1, "mean_absolute_difference_as_percent_of_the_mean_size": 0.4, "mean_absolute_difference_in_changes_between_members_as_percent_of_their_mean_size": 8.3}, "LDA against r²SCAN+rVV10": {"on_each_member's_sign": {"agree": 2, "disagree": 0}, "on_each_pair's_order": {"agree": 1, "disagree": 0}, "mean_difference": 0.85, "mean_absolute_difference_as_percent_of_the_mean_size": 3.1, "mean_absolute_difference_in_changes_between_members_as_percent_of_their_mean_size": 125.0}}}, {"quantity": "the polar phase's e33, in C/m²", "methods_and_checks": ["DFT, for one domain at 0 K, from structures that the learned potential PET-MAD proposed. Each functional has its own relaxations. Signs are for an axis along the polarisation, as counted from the fluorite structure. This quantity wasn't checked against measurements in HfO2 or ZrO2."], "members": [{"member": "Al", "note": "In r²SCAN and HSE06 the polar cell lies 27 to 28% of the way from the pure phase to the tetragonal phase, so its piezoelectric constants can be far from an undistorted one's.", "r²SCAN": -1.29, "PBEsol": -1.13, "LDA": -1.25, "HSE06": -1.28}, {"member": "Y", "note": "In every method the polar cell lies 27 to 31% of the way from the pure phase to the tetragonal phase, so its piezoelectric constants can be far from an undistorted one's. Of two searches for the stress-free polar phase, before any neutral vacancy was added, the less distorted cell was kept, which lay 27% of the way to another phase or variant. The other, at 28%, was 9 meV per formula unit lower in r²SCAN+rVV10.", "r²SCAN": -0.98, "PBEsol": -1.1, "LDA": -1.36, "HSE06": -0.85}, {"member": "La", "note": "In every method the polar cell lies 26 to 27% of the way from the pure phase to the antipolar phase, so its piezoelectric constants can be far from an undistorted one's.", "r²SCAN": -0.75, "PBEsol": -0.68, "HSE06": -0.54}]}, {"quantity": "the polar phase's d33 with its plane clamped, in pm/V", "methods_and_checks": ["DFT, for one domain at 0 K, from structures that the learned potential PET-MAD proposed. Each functional has its own relaxations. Signs are for an axis along the polarisation, as counted from the fluorite structure. This quantity wasn't checked against measurements in HfO2 or ZrO2."], "members": [{"member": "Al", "note": "In r²SCAN and HSE06 the polar cell lies 27 to 28% of the way from the pure phase to the tetragonal phase, so its piezoelectric constants can be far from an undistorted one's.", "r²SCAN": -3.61, "PBEsol": -3.15, "LDA": -3.3, "HSE06": -3.5}, {"member": "Y", "note": "In every method the polar cell lies 27 to 31% of the way from the pure phase to the tetragonal phase, so its piezoelectric constants can be far from an undistorted one's. Of two searches for the stress-free polar phase, before any neutral vacancy was added, the less distorted cell was kept, which lay 27% of the way to another phase or variant. The other, at 28%, was 9 meV per formula unit lower in r²SCAN+rVV10.", "r²SCAN": -2.65, "PBEsol": -3.1, "LDA": -3.69, "HSE06": -2.19}, {"member": "La", "note": "In every method the polar cell lies 26 to 27% of the way from the pure phase to the antipolar phase, so its piezoelectric constants can be far from an undistorted one's.", "r²SCAN": -2.26, "PBEsol": -2.09, "HSE06": -1.57}]}, {"quantity": "the tetragonal phase's mean static permittivity", "methods_and_checks": ["DFT, for one domain at 0 K, from structures that the learned potential PET-MAD proposed. Each functional has its own relaxations. Against measurements, the static permittivity of stress-free cells in r²SCAN+rVV10 had errors of −31 to +145% (8 values) in HfO2 and its alloys and −11 to +27% (6 values) in ZrO2 and its alloys."], "members": [{"member": "Al", "note": "In HSE06 the tetragonal cell has distorted with the cell's own period, and only 71% of the Hf and Zr that could have eight bonds keep them. That can halve its permittivity. The other methods are in a less distorted form.", "r²SCAN+rVV10": 32.4, "r²SCAN": 32.7, "PBEsol": 33.8, "LDA": 31.9, "HSE06": 30.8}, {"member": "Y", "r²SCAN+rVV10": 37.0, "r²SCAN": 38.8, "PBEsol": 40.1, "LDA": 34.5, "HSE06": 36.9}, {"member": "La", "note": "In every method the tetragonal cell has distorted with the cell's own period, and only 29 to 43% of the Hf and Zr that could have eight bonds keep them. That can halve its permittivity.", "r²SCAN+rVV10": 31.0, "r²SCAN": 33.4, "PBEsol": 32.8, "LDA": 30.0, "HSE06": 32.6}], "agreement": {"margin": 0.3, "all methods": {"on_each_member's_sign": {"agree": 3, "disagree": 0}, "on_each_pair's_order": {"agree": 2, "disagree": 1}}, "r²SCAN against r²SCAN+rVV10": {"on_each_member's_sign": {"agree": 3, "disagree": 0}, "on_each_pair's_order": {"agree": 2, "disagree": 1}, "mean_difference": 1.5, "mean_absolute_difference_as_percent_of_the_mean_size": 4.5, "mean_absolute_difference_in_changes_between_members_as_percent_of_their_mean_size": 35.0}, "PBEsol against r²SCAN+rVV10": {"on_each_member's_sign": {"agree": 3, "disagree": 0}, "on_each_pair's_order": {"agree": 3, "disagree": 0}, "mean_difference": 2.1, "mean_absolute_difference_as_percent_of_the_mean_size": 6.3, "mean_absolute_difference_in_changes_between_members_as_percent_of_their_mean_size": 28.3}, "LDA against r²SCAN+rVV10": {"on_each_member's_sign": {"agree": 3, "disagree": 0}, "on_each_pair's_order": {"agree": 3, "disagree": 0}, "mean_difference": -1.33, "mean_absolute_difference_as_percent_of_the_mean_size": 4.0, "mean_absolute_difference_in_changes_between_members_as_percent_of_their_mean_size": 33.3}, "HSE06 against r²SCAN+rVV10": {"on_each_member's_sign": {"agree": 3, "disagree": 0}, "on_each_pair's_order": {"agree": 2, "disagree": 1}, "mean_difference": -0.0333, "mean_absolute_difference_as_percent_of_the_mean_size": 3.3, "mean_absolute_difference_in_changes_between_members_as_percent_of_their_mean_size": 53.3}}}, {"quantity": "the monoclinic phase's mean static permittivity", "methods_and_checks": ["DFT, for one domain at 0 K, from structures that the learned potential PET-MAD proposed. Each functional has its own relaxations. Against measurements, the static permittivity of stress-free cells in r²SCAN+rVV10 had errors of −31 to +145% (8 values) in HfO2 and its alloys and −11 to +27% (6 values) in ZrO2 and its alloys."], "members": [{"member": "Al", "r²SCAN+rVV10": 18.9, "r²SCAN": 19.4, "PBEsol": 19.8, "LDA": 18.6, "HSE06": 18.8}, {"member": "Y", "r²SCAN+rVV10": 19.0, "r²SCAN": 19.3, "PBEsol": 19.7, "LDA": 18.6, "HSE06": 18.7}, {"member": "La", "note": "In r²SCAN and LDA the monoclinic cell lies 25% of the way from the pure phase to the tetragonal phase, so its permittivity can be far from an undistorted one's.", "r²SCAN+rVV10": 23.3, "r²SCAN": 23.4, "PBEsol": 23.6, "LDA": 22.3, "HSE06": 22.6}], "agreement": {"margin": 0.2, "all methods": {"on_each_member's_sign": {"agree": 3, "disagree": 0}, "on_each_pair's_order": {"agree": 2, "disagree": 0, "too_close_to_tell": 1}}, "r²SCAN against r²SCAN+rVV10": {"on_each_member's_sign": {"agree": 3, "disagree": 0}, "on_each_pair's_order": {"agree": 2, "disagree": 0, "too_close_to_tell": 1}, "mean_difference": 0.3, "mean_absolute_difference_as_percent_of_the_mean_size": 1.5, "mean_absolute_difference_in_changes_between_members_as_percent_of_their_mean_size": 9.1}, "PBEsol against r²SCAN+rVV10": {"on_each_member's_sign": {"agree": 3, "disagree": 0}, "on_each_pair's_order": {"agree": 2, "disagree": 0, "too_close_to_tell": 1}, "mean_difference": 0.633, "mean_absolute_difference_as_percent_of_the_mean_size": 3.1, "mean_absolute_difference_in_changes_between_members_as_percent_of_their_mean_size": 13.6}, "LDA against r²SCAN+rVV10": {"on_each_member's_sign": {"agree": 3, "disagree": 0}, "on_each_pair's_order": {"agree": 2, "disagree": 0, "too_close_to_tell": 1}, "mean_difference": -0.567, "mean_absolute_difference_as_percent_of_the_mean_size": 2.8, "mean_absolute_difference_in_changes_between_members_as_percent_of_their_mean_size": 15.9}, "HSE06 against r²SCAN+rVV10": {"on_each_member's_sign": {"agree": 3, "disagree": 0}, "on_each_pair's_order": {"agree": 2, "disagree": 0, "too_close_to_tell": 1}, "mean_difference": -0.367, "mean_absolute_difference_as_percent_of_the_mean_size": 1.8, "mean_absolute_difference_in_changes_between_members_as_percent_of_their_mean_size": 13.6}}}]}